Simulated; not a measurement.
{"formula": "Ru2Ge3", "space_group": "Pbcn", "property": "electronic permittivity and Born charges", "method": {"name": "HSE06 perturbation theory, with the ions held, on the structure from r²SCAN", "program": "dft", "known_error": "In our tests of HSE06 on 19 crystals without moments, the electronic permittivity was typically 2% from the measured one, and at worst 35% too low."}, "notes": ["The structure's stability wasn't tested in HSE06.", "The remaining notes are on the crystal's structure and ground state.", "In an intermetallic compound, boride, carbide or silicide of a transition metal, the gap in r²SCAN can be too wide as well as too narrow."], "caution": "Some of these results are doubtful; see the notes after them.", "structure": {"cell": {"a": 11.462, "b": 9.248, "c": 5.726}, "sites": [["Ru", "4c", 0, 0.0434, 0.25], ["Ru", "4c", 0, 0.5741, 0.25], ["Ru", "8d", 0.2462, 0.1877, 0.2414], ["Ge", "8d", 0.074, 0.2158, 0.9591], ["Ge", "8d", 0.1344, 0.3989, 0.4025], ["Ge", "8d", 0.1749, 0.0666, 0.5878]], "relaxed_in": "r²SCAN", "starting_structure": "a calculated one from the Materials Project"}, "values": {"electronic_permittivity": null, "refractive_index": null, "principal_refractive_indices": null, "birefringence": null, "reflectance_below_the_gap": null, "electronic_polarisability_Å3_per_formula_unit": null, "electronic_permittivity_tensor": null, "born_charges_e": null}, "ground_state": {"method": "r²SCAN", "program": "dft", "energy_above_hull_meV_per_atom": 0, "magnetic_order": "none"}, "notes_on_the_results": {"notes": ["The numbers that follow are only as calculated, and are too unsure to count as results. The response to a field didn't converge with the k-points of our usual mesh, and no finer one was run.", "Electronic permittivity ε∞, with the ions held: 18.61 along a, 22.60 along b and 18.84 along c, with a mean of 20.02. Well below the gap and above the vibrations, the mean gives a refractive index of 4.474, and the birefringence is 0.440.", "Born charges in e, as means over directions: Ru1 −5.94 (principal values −6.63, −6.16 and −5.03), Ru2 −6.17, Ru3 −6.61 (principal values −7.62, −6.22 and −5.99), Ge1 +4.22 (principal values +3.42, +4.32 and +4.92), Ge2 +4.31 (principal values +3.73, +4.27 and +4.92), Ge3 +4.14 (principal values +3.37, +4.15 and +4.90).", "Where the gap without exact exchange is narrow or closed, as it is here, HSE06's electronic permittivity can be far off."]}, "run_times": {"this_property": ["HSE06 single point (40 atoms, 16 k-points): 97 s on 16 vCPUs (AMD EPYC).", "HSE06 DFPT permittivity and Born charges with their ground state (40 atoms, 16 k-points): 93 min on 32 vCPUs (AMD EPYC).", "Together these used 50 vCPU-hours."]}}